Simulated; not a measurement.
{"formula": "Y3SiTe2", "space_group": "Immm", "property": "orbital make-up of the electronic states", "method": {"name": "r²SCAN+rVV10, with Löwdin's projections of the states", "program": "our DFT code", "known_error": "In our tests on 61 crystals, our DFT code and VASP agreed within 0.05 eV on a centre and 1 point on a share nine times in ten, but another choice of orbitals often changes a share by 10 to 60% of itself, and typically moves a centre by 0.1 eV, or by 0.3 for an early metal's d and 0.7 for a metal's p."}, "notes": ["Our DFT code projects the states on free atoms' orbitals, made orthogonal by Löwdin's method, and our own script averages over energy, so counts and shares are approximate.", "A shell's centre is the mean energy of the middle 80% of its filled states, over all its element's atoms, and its marks are the means around their 10% and 90% points. Its count includes its share of the bonds, so a formally empty shell has one too.", "Energies are from the Fermi level, and states are counted down to −17 eV. A shell may have gaps between its marks, so its centre is a mean and needn't be a level. Weight in a distant band can pull a mark far out, and the centre too.", "Densities of states are of both spins, and are converged to about 5%, except beside narrow peaks and in dips. Those at the Fermi level are averaged over about 0.1 eV, so beside a steep edge they take in its tail.", "The rest of the states lies in shells that aren't named, such as most elements' outer s, or in no orbital, as between the atoms. Most metals' empty p shells aren't projected on, so their neighbours' counts and shares take in part of that weight.", "The d shell of Y is wide enough to take in part of the neighbours' states, so its weight in the filled states and at the Fermi level can be too high.", "These states are calculated without spin–orbit coupling, which would split Te 5p."], "values": {"filled_shells": {"Y 4d": {"electrons_per_atom": 2.1, "centre_eV": -3.1, "lower_mark_eV": null, "upper_mark_eV": -0.7}, "Si 3p": {"electrons_per_atom": 3.3, "centre_eV": -1.94, "lower_mark_eV": -3.4, "upper_mark_eV": -1.4}, "Te 5s": {"electrons_per_atom": 1.6, "centre_eV": -12.52, "lower_mark_eV": -12.9, "upper_mark_eV": -12.1}, "Te 5p": {"electrons_per_atom": 4.5, "centre_eV": -4.18, "lower_mark_eV": -5.3, "upper_mark_eV": -2.9}}, "states_at_the_fermi_level_per_eV_per_atom": 0.33, "mean_states_per_eV_per_atom_in_ranges_from_the_fermi_level": {"−1.5 to 0 eV": 0.22, "−0.3 to 0 eV": 0.27, "0 to 0.3 eV": 0.37, "0 to 1.5 eV": 0.53}, "shares_at_the_fermi_level_percent": {"Y 4d": 83, "Te 5p": 7, "Si 3p": 5, "the rest": 5}, "states_at_the_fermi_level_per_eV_per_atom_of_its_element": {"Y 4d": 0.55, "Si 3p": 0.1, "Te 5s": 0.003, "Te 5p": 0.065}}, "structure": {"cell": {"a": 4.247, "b": 6.022, "c": 13.027}, "sites": [["Y", "2a", 0, 0, 0], ["Y", "4i", 0, 0, 0.3546], ["Si", "2d", 0.5, 0, 0.5], ["Te", "4j", 0.5, 0, 0.1735]], "relaxed_in": "r²SCAN+rVV10", "starting_structure": "a calculated one, made by putting other elements into a structure from the Materials Project or the Crystallography Open Database and relaxing it with the learned potential PET-OMat"}, "ground_state": {"method": "r²SCAN+rVV10", "program": "our DFT code", "energy_above_hull_meV_per_atom": 20, "magnetic_order": "none"}, "notes_on_the_results": {"notes": ["Part of Y 4d lies far down, among the s bands, which pull its lower mark down to −8.2 eV, so that isn't given as a value.", "Within 1.5 eV of the Fermi level the density of states, per eV and atom and averaged over about 0.1 eV, is highest (0.94) at the upper end of that range. Within 1.5 eV of the Fermi level it is lowest (0.088) at −0.95 eV.", "The remaining notes are on the crystal's structure and ground state.", "The crystal lies 20 meV per atom above another structure of this formula, one built by analogy with a form of Nd₃SiTe₂, in space group Fddd."]}, "run_times": {"this_property": ["Our DFT code, r²SCAN+rVV10 single point with density of states (6 atoms, 9×9×9 k-mesh, 16×16×16 k-mesh for the density of states): 26 s on 16 vCPUs (AMD EPYC)."]}}